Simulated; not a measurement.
{"formula": "TiCoAs", "space_group": "F-43m", "property": "surface energy and band edges", "of": {"face": "(1 0 0)", "terminations": ["Co, with TiAs at 1.39 Å beneath it as cut", "TiAs, with Co at 1.39 Å beneath it as cut"]}, "method": {"name": "r²SCAN on a slab", "program": "dft"}, "notes": ["The cut breaks 12.9 Co–As (2.41 Å), 12.9 Ti–As (2.78 Å) and 12.9 Ti–Co (2.41 Å) bonds per nm², for the two new faces together.", "The slab's two sides differ, so its energy and stress are their means, and any pair of numbers is in the order of the terminations.", "The slab is bare and stoichiometric. A learned potential (PET-OMat) chose its cut.", "The remaining notes are on the crystal's structure and ground state.", "The gap in r²SCAN is typically 20 to 30% too narrow, by our tests."], "caution": "Some of these results are doubtful; see the notes after them.", "structure": {"cell": {"a": 5.566}, "sites": [["Ti", "4a", 0, 0, 0], ["Co", "4c", 0.25, 0.25, 0.25], ["As", "4b", 0.5, 0.5, 0.5]], "relaxed_in": "r²SCAN", "starting_structure": "a calculated one from the Open Quantum Materials Database", "slab": {"atoms": 24, "thickness_A": 22.3, "surface_cell": {"a": 3.94, "b": 3.94, "gamma": 90.0}}}, "values": {"mean_surface_energy_J_per_m2": null, "ionisation_energy_eV": null, "electron_affinity_eV": null}, "ground_state": {"method": "r²SCAN", "program": "dft", "energy_above_hull_meV_per_atom": 0, "magnetic_order": "none"}, "notes_on_the_results": {"notes": ["As cut, the slab has an electric field inside, from a polar cut or from charge that passes between its sides, and it wasn't relaxed. Another termination of this face needn't have one. Such a field tilts a slab's levels, and makes its energy depend on its thickness. So its figures are unreliable, and none is given as a value."], "on_the_method": {"known_error": "None applies, since it gives no value."}}, "run_times": {"this_property": ["The learned potential PET-OMat, first guess at the structure, which DFT may not use (3 atoms): 9 s on 4 vCPUs (AMD EPYC).", "The learned potential PET-OMat, screening and relaxations of candidate slabs, 3 runs (at most 128 atoms): from 28 s (1 face) to 62 s (7 faces) on 16 vCPUs, summing to 2.0 min.", "r²SCAN single point, 14 runs: from 5 s (3 atoms, 288 k-points) to 67 s (24 atoms, 48 k-points, cell with vacuum) on 4 vCPUs (Intel Xeon), summing to 7.8 min.", "r²SCAN single point, 6 runs (cell with vacuum): from 28 s (21 atoms, 196 k-points) to 1.8 min (48 atoms, 100 k-points) on 16 vCPUs (Intel Xeon), summing to 5.6 min.", "r²SCAN relaxation in a fixed cell (15 atoms, 25 k-points, cell with vacuum, 4 steps): 19 s on 4 vCPUs (Intel Xeon).", "r²SCAN relaxation in a fixed cell, 7 runs (cell with vacuum): from 19 s (15 atoms, 100 k-points, 3 steps) to 76 s (48 atoms, 49 k-points, 3 steps) on 16 vCPUs (Intel Xeon), summing to 3.8 min.", "HSE06 single point with band energies (3 atoms, 7×7×7 k-mesh, bands at 6 k-points): 6 s on 16 vCPUs (Intel Xeon).", "r²SCAN single point with band energies, 2 runs (3 atoms, bands at 1 k-point): 3 s (7×7×7 k-mesh) and 3 s (6×6×6 k-mesh) on 4 vCPUs (Intel Xeon).", "r²SCAN single point with band energies, 2 runs (cell with vacuum): 2.0 min (33 atoms, 48 k-points, bands at 33 k-points) and 2.7 min (48 atoms, 100 k-points, bands at 17 k-points) on 16 vCPUs (Intel Xeon).", "HSE06 single point, 3 runs (cell with vacuum): from 48 s (24 atoms, 15 k-points) to 4.4 min (36 atoms, 16 k-points) on 16 vCPUs, summing to 6.5 min.", "Together these used 6.6 vCPU-hours.", "These runs were for 4 cuts of its faces together."]}}